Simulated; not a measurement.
{"formula": "Zr2O(PO4)2", "space_group": "C2/m", "property": "relaxed structure and formation energy", "method": {"name": "r²SCAN", "program": "dft", "known_error": "On oxides and halides in our tests, it missed measured formation enthalpies by 0.07 eV per atom and volumes by 1% on average. Its competing phases and elements may have used any of our builds. Put on one zero, their energies agreed within 0.13 meV per atom in nine of ten, but about one magnetic run in fifty ended in another state."}, "notes": ["A learned potential took the relaxation's first steps, and DFT finished it. No distortion of lower symmetry was looked for, except any that an order of spins or orbitals brings, so the crystal may be unstable against one.", "The hull is built from a list of measured and predicted phases of these elements, in the same method. Most of those were relaxed by a learned potential and then loosely by DFT, which in a few left the potential's cell as it was.", "In our tests the cohesive energies of 22 transition metals missed by 0.4 eV per atom on average, and a compound carries its elements' errors in proportion.", "A label such as Zr1 counts that element's sites, in the structure's order.", "The formation energy is relative to ω-Zr (lower in r²SCAN than its usual form), black P (measured enthalpies usually start from red P or else from white P, which lies higher) and O₂ molecules.", "The gap in r²SCAN is typically 20 to 30% too narrow, by our tests."], "values": {"formation_energy_eV_per_atom": -3.088, "energy_above_hull_meV_per_atom": 0, "cohesive_energy_eV_per_atom": 6.45, "band_gap_eV": 4.88, "gap_is_direct": false, "least_direct_gap_eV": 5.06, "density_g_per_cm3": 3.72, "volume_Å3_per_atom": 13.32, "magnetic_order": "none", "dimensions_of_bonding": 3, "is_polar": false, "nearest_neighbours_Å": {"P–O": 1.51, "Zr–O": 2.01}, "neighbours": {"Zr1": "6 O at 2.01 to 2.17 Å [ZrO₆ octahedron, angles 73 to 119°]", "Zr2": "7 O at 2.06 to 2.32 Å [ZrO₇ pentagonal bipyramid]", "P1 and P2": "4 O at 1.51 to 1.56 Å", "O1, O4, O6 and O7": "1 P at 1.51 to 1.54 Å and 1 Zr at 2.03 to 2.08 Å (P–O–Zr 142 to 152°)", "O2": "3 Zr (1 at 2.01, 1 at 2.10 and 1 at 2.14 Å)", "O3 and O5": "1 P at 1.56 Å and 2 Zr at 2.17 to 2.32 Å"}, "shortest_distances_of_other_pairs_Å": {"Zr–Zr": 3.25}, "lowest_mixture_of_other_formulas": [{"formula": "ZrP2O7", "space_group": "P2_1/c", "share_of_atoms": 0.769, "formation_energy_eV_per_atom": -2.859, "structure_is_by_analogy": true}, {"formula": "ZrO2", "space_group": "P2_1/c", "share_of_atoms": 0.231, "formation_energy_eV_per_atom": -3.742, "structure_is_from": "the Materials Project"}], "energy_above_that_mixture_meV_per_atom": -25}, "measured": ["Measured on Zr2P2O9 (Cmce): volume 13.06 Å³/atom (diffraction)."], "structure": {"cell": {"a": 13.786, "b": 6.624, "c": 10.148, "beta": 131.63}, "sites": [["Zr", "4i", 0.0569, 0, 0.4021], ["Zr", "4i", 0.3157, 0, 0.8643], ["P", "4i", 0.1702, 0, 0.0422], ["P", "4i", 0.4072, 0, 0.6648], ["O", "4i", 0.0341, 0, 0.8576], ["O", "4i", 0.1138, 0, 0.656], ["O", "4i", 0.2673, 0, 0.5972], ["O", "4i", 0.2727, 0, 0.0243], ["O", "4i", 0.4842, 0, 0.8661], ["O", "8j", 0.0701, 0.3116, 0.3953], ["O", "8j", 0.1851, 0.1892, 0.1409]], "relaxed_in": "r²SCAN", "before_relaxation": {"source": "a calculated one from the Materials Project", "space_group": "C2/m", "cell": {"a": 13.758, "b": 6.62, "c": 10.119, "beta": 131.58}, "sites": [["Zr", "4i", 0.0572, 0, 0.4021], ["Zr", "4i", 0.3159, 0, 0.8648], ["P", "4i", 0.1703, 0, 0.043], ["P", "4i", 0.4074, 0, 0.6645], ["O", "4i", 0.0345, 0, 0.8583], ["O", "4i", 0.114, 0, 0.6564], ["O", "4i", 0.2676, 0, 0.5969], ["O", "4i", 0.2728, 0, 0.0251], ["O", "4i", 0.4843, 0, 0.8659], ["O", "8j", 0.0699, 0.3118, 0.3953], ["O", "8j", 0.185, 0.189, 0.1414]]}}, "notes_on_the_results": {"notes": ["Through its 6 O, Zr1 shares edges with 2 Zr, and corners with 1 Zr (Zr–O–Zr 144°) and 4 P. Through its 7 O, Zr2 shares edges with 2 Zr and 1 P, and corners with 1 Zr and 4 P. Through its 4 O, P1 shares corners with 4 Zr. Through its 4 O, P2 shares an edge with 1 Zr, and corners with 4 Zr.", "Another structure of this formula, a measured one (COD 2106681) in space group Cmce, lies 1 meV per atom below the crystal, which counts as a tie, and has nearly the same volume.", "The relaxed crystal is itself among the listed phases, one from the Materials Project, and the Materials Project or the COD lists a sample in its space group.", "No moments survive from a start with parallel spins.", "The band gap is indirect, from the zone-boundary point k = (1, 0, 0) to a point near k = (1, 0.45, −0.5). The least direct gap lies at a point near k = (1, 0.28, −0.5). Here k is in the reciprocal axes of the conventional cell."]}, "run_times": {"relaxation_and_ground_state": ["r²SCAN single point, 2 runs (26 atoms): 6 s (36 k-points, spin-polarised) and 9 s (108 k-points) on 16 vCPUs (AMD EPYC).", "r²SCAN relaxation (26 atoms, 36 k-points, 5 steps): 7 s on 16 vCPUs (AMD EPYC).", "r²SCAN single point with band energies, 3 runs (26 atoms, 36 k-points): from 6 s (bands at 24 k-points) to 11 s (bands at 65 k-points) on 16 vCPUs (AMD EPYC), summing to 23 s.", "Together these used 12 vCPU-minutes."]}}